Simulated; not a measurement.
{"formula": "NiPd2", "space_group": "I4/mmm", "property": "surface energy and work function", "of": {"face": "(1 0 3)", "termination": "NiPd2, with NiPd2 at 2.19 Å beneath it as cut"}, "method": {"name": "r²SCAN on a slab", "program": "dft", "known_error": "In our r²SCAN tests on four faces of Fe and Ni, work functions were 0.25 to 1.0 eV too low, and Fe's mean surface energy matched measurement; other magnets' are untested."}, "notes": ["The slab was started in the crystal's magnetic order, and no other was tried at the face.", "The surface stress is rough: in our test on one face of a metal, it went from 0.8 to 1.9 N/m with the mesh and the thickness.", "The moments are sizes, for each element's outermost atoms, however deep those lie. Each is within a sphere whose radius is about 0.4 of its atom's shortest bond, so a change in that bond at the face changes the value by that alone.", "The slab is bare and stoichiometric. A learned potential (PET-OMat) chose its cut and starting positions, from which r²SCAN relaxed it. A reconstruction may have been missed, and no other thickness was tried.", "The remaining notes are on the crystal's structure and ground state.", "r²SCAN can give a metal moments that are too large, or that the real one lacks, and can choose the wrong order."], "caution": "Some of these results are doubtful; see the notes after them.", "structure": {"cell": {"a": 2.742, "c": 10.868}, "sites": [["Ni", "2a", 0, 0, 0], ["Pd", "4e", 0, 0, 0.3438]], "relaxed_in": "r²SCAN", "starting_structure": "a calculated one from the Alexandria database", "slab": {"atoms": 15, "thickness_A": 10.9, "surface_cell": {"a": 2.74, "b": 6.95, "gamma": 101.4}}}, "values": {"surface_energy_J_per_m2": 1.55, "work_function_eV": 4.81, "tensile_surface_stress_averaged_over_directions_N_per_m": 1.9, "outer_atoms_move_out_from_slab_middle_A": {"Pd": 0.0, "Ni": -0.04}, "moment_within_spheres_of_topmost_atoms_μB": {"Pd": 0.23, "Ni": 1.23}, "their_moment_within_spheres_in_the_crystal_μB": {"Pd": 0.32, "Ni": 1.08}}, "ground_state": {"method": "r²SCAN", "program": "dft", "energy_above_hull_meV_per_atom": 4, "magnetic_order": "ferromagnetic"}, "notes_on_the_results": {"notes": ["The crystal itself has a stress across the face that comes to 0.8 N/m, so the surface stress may be off by about as much.", "The cut breaks 21.4 Ni–Pd (2.58 Å), 21.4 Pd–Pd (2.74 to 2.81 Å) and 5.4 Ni–Ni (2.74 Å) bonds per nm², for the two new faces together."]}, "run_times": {"this_property": ["The learned potential PET-OMat, first guess at the structure, which DFT may not use (3 atoms): 11 s on 4 vCPUs (AMD EPYC).", "The learned potential PET-OMat, screening and relaxations of candidate slabs, 3 runs (at most 96 atoms): from 17 s (1 face) to 49 s (13 faces) on 16 vCPUs (AMD EPYC), summing to 85 s.", "r²SCAN relaxation in a fixed cell, 4 runs (spin-polarised, cell with vacuum): from 13 s (9 atoms, 196 k-points, 3 steps) to 3.5 min (24 atoms, 56 k-points, 5 steps) on 16 vCPUs, summing to 8.2 min.", "r²SCAN single point, 4 runs (spin-polarised): from 63 s (9 atoms, 400 k-points, cell with vacuum) to 5.1 min (3 atoms, 5,000 k-points) on 4 vCPUs (Intel Xeon), summing to 13 min.", "r²SCAN single point, 4 runs (spin-polarised): from 81 s (6 atoms, 2,500 k-points) to 2.0 min (12 atoms, 200 k-points, cell with vacuum) on 16 vCPUs (Intel Xeon), summing to 7.2 min.", "Together these used 5.4 vCPU-hours.", "These runs were for 4 cuts of its faces together."]}}